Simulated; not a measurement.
{"film": "amorphous Ga–Zn oxide (Ga:Zn = 2:1)", "defect": "two H in an oxygen vacancy", "method": "Plane-wave PAW DFT in VASP 6.6.1, with the potentials In_d, Ga_d_GW, Zn, O and H, at 450 eV, in a periodic amorphous cell of about 72 metal atoms, made self-consistent at the one k-point (¼, ¼, ¼). Each run begins with a rough one in PBEsol, which in a charged cell gives a BRMIX warning, as it starts from neutral atoms. Every run is a single point at a structure that r²SCAN relaxed in our DFT code, in a cell that a learned potential had quenched. A defect's structure is a minimum from a search about one site. It needn't be the lowest there, nor its charge the stable one. The cell has one defect for about 100 O, and a uniform background cancels any charge. Its O are matched to the perfect film's by the least movement, which also names any vacant site, and a distance from the defect is from the nearest of that site and its H. r²SCAN and LAK are meta-GGAs, and HSE06 is a screened hybrid. A shift is a core electron's binding energy, as XPS sees it, less its element's mean in the perfect cell. An initial-state shift has no hole, and is that of the depth of r²SCAN's 1s level, for the metals too. A shift with the hole comes from the cost in total energy of taking an electron from one atom's O 1s, In 3d, Ga 2p or Zn 2p shell and out of the cell, while the valence electrons relax, without spin, and the atoms and the other core electrons are held. That cost less the 1s level's depth is set against its mean over eight O, or two atoms of that metal, drawn at random from the perfect cell, and the difference is added to the initial-state shift. A defect's cell is aligned with the perfect one on the levels of the half of the atoms that lie furthest from the defect. The atoms described are any hydroxyl's O, the nearest metal to any H on metal and, where electrons are trapped, the nearby metal or pair of metals whose spheres gain most s electrons in r²SCAN. Beside an H, those must also match the metals that hold the electrons in our DFT code. If that leaves no O or no metal, the most changed one is added, which is that within 4 Å whose 1s level the defect moves most, up or down. In, Ga and Zn count as bonded to O within 2.65, 2.35 and 2.5 Å, and to H within 2.45, 2.2 and 2.25, and H to O within 1.3.", "film's_making": "The film is modelled by 8 cubic, periodic and stoichiometric cells of 168 atoms, with no surface and no hydrogen of their own. A learned potential cooled each from a melt, at 10 K/ps from 1,900 to 700 K, at no pressure. r²SCAN relaxed the cells to zero pressure, though a cube keeps a shear stress of about 1 GPa, and aged them: it put a vacancy (neutral, and +2) or a proton at each O, or a hydride beside each metal atom, relaxed, undid that and relaxed again, and kept any form that was over 0.04 eV lower with no O–O or metal–metal bond. A wider search can still find lower ones. A sputtered or ALD film isn't made so, and its structure may differ.", "known_errors": "An initial-state shift can have the wrong sign beside a defect: in our first 450 or so defects, r²SCAN's hole added 0.4 to 1.0 eV at a hydroxyl, and took 0.3 to 1.0 eV from a metal with trapped electrons, 0.2 ± 0.1 from a hydride's metal and 0.1 ± 0.2 from an O beside a vacancy. Beside a charged defect that was alone, with no free carriers, the shifts would be roughly 0.2 eV higher for each positive charge and lower for each negative one, which can be 100% of them, and that isn't added. The few drawn atoms leave the zero of the shifts with a hole unsure by about 0.04 eV, or 8% of a shift of 0.5 eV. In five defects' cells, a cutoff of 600 eV or four k-points moved r²SCAN's shifts by at most 0.01 eV, or 2% of their mean size. Between gases, such shifts were within about 5% of those of PySCF with all electrons, though each metal had only two or three gases. No larger cell was tried, and no second code has repeated a film.", "lab_check": "Against hydroxyls' measured O 1s shifts in eight crystalline hydroxides and oxyhydroxides, r²SCAN's were 14% (0.16 eV) off on average, mostly too small, which passes our bar of 25%. LAK's and HSE06's were 12% off. In amorphous InGaZnO₄, ZnGa₂O₄ and ZnAl₂O₄, seven separations of O 1s from a metal's line, less the same in that metal's own oxide, were 92% (0.23 eV) off in r²SCAN, which misses that bar, though the sources themselves scatter by 0.1 to 0.3 eV. The shifts of metal–metal bonds in GaSe and InSe had the right sign and were 33% too small, but are too few for a test. No shift at a vacancy or a hydride was checked.", "series": "XPS shifts: pairs of H in oxygen vacancies in amorphous Ga–Zn oxide (Ga:Zn = 2:1)", "cell": {"name": "cell 6, site 79", "atoms_with_no_defect": "Ga48 Zn24 O96", "side_Å": 12.84, "film's_density_g/cm³": 5.08}, "charge": "+2", "hydrogen_is": "one H on metal and a hydroxyl", "metals_about_the_vacant_site_in_the_perfect_film": "Ga2Zn", "atoms_within_4_Å_of_the_defect_or_described_below,_by_their_numbers_in_this_cell,_xyz_in_Å": "the vacant site: 0.33 -0.51 3.36; H 167: 0.00 0.00 0.00; H 168: -0.74 3.26 -0.87; O 79: -0.94 2.31 -0.74; O 128: 0.19 0.61 2.31; Ga 40: 1.42 -0.72 0.18; O 131: -0.72 -1.48 4.21; Ga 35: -1.33 -0.22 2.98; Ga 24: 0.19 1.77 0.75; Ga 20: 1.46 1.06 3.69; Zn 52: 1.01 -2.13 4.60; O 106: 2.27 -0.56 4.42; Ga 8: -2.82 2.04 -1.05; O 137: 0.26 5.42 -0.21; O 157: 1.83 1.97 -0.03; O 120: -1.89 -1.68 -1.02; O 105: 2.35 -0.37 -1.45; O 101: -0.20 3.26 1.87; O 95: -1.30 3.43 -3.65; O 90: 1.46 -2.50 -0.31; O 121: 2.60 -0.45 1.54; O 129: -3.60 3.66 -1.20; O 160: -1.99 1.35 3.79; O 96: 0.44 2.15 4.77; Ga 23: -0.11 2.01 -3.71; Zn 60: -1.49 6.31 -0.43; Ga 10: 0.58 4.93 1.53; O 117: 1.55 2.48 -2.99; O 135: -2.59 -1.25 2.17; Ga 22: -0.72 5.20 -3.47; Ga 32: 2.45 1.45 -1.73; Ga 41: -1.86 -1.40 5.72; Zn 68: -1.90 -0.67 -2.67; O 136: -3.19 0.95 0.40; O 77: -1.80 6.11 -2.29; Zn 66: 3.52 -1.50 2.96; Zn 49: -3.19 -1.06 0.29; O 103: -0.76 -0.27 -6.29; O 154: -0.27 0.17 -3.41; O 116: 1.03 5.46 -2.89; Ga 26: -0.83 1.52 5.98; O 86: 2.93 1.96 3.09; Ga 0: 1.78 5.89 -1.18; O 73: -3.05 0.90 -2.49; O 161: -3.13 3.42 2.07; O 94: -0.49 -4.24 3.49; Ga 42: 2.69 -2.22 -1.65; O 78: 1.88 -3.71 4.94; Ga 6: -1.52 -3.44 -1.22; Ga 21: 3.20 0.01 6.05; O 115: 3.00 4.51 -1.40", "about_this_form": ["The film doesn't go back once this defect is undone, so its changes include a lasting rearrangement."], "atoms": [{"line": "O 1s of atom 79", "is": "a hydroxyl's O", "neighbours_(and_how_many_O_each_metal_has)": "Ga at 1.93 Å (4 O), Ga at 1.95 Å (4 O); H at 0.973 Å", "from_the_defect_Å": 0.97, "in_the_perfect_film": "Ga at 1.81 Å (4 O), Ga at 1.84 Å (4 O), Zn at 2.05 Å (4 O)", "moved_from_there_Å": 0.64, "initial-state_shift_in_r²SCAN_eV": 1.49, "of_which_the_change_from_the_perfect_film_eV": 1.19, "shift_with_the_hole_eV": {"r²SCAN": 2.17, "LAK": 2.31, "HSE06": 2.22}}, {"line": "Ga 2p of atom 40", "is": "the nearest metal to an H on metal", "neighbours": "O at 1.82, 1.84 and 1.91 Å; H at 1.60 Å; nearest metal Ga at 2.68 Å", "from_the_defect_Å": 1.6, "in_the_perfect_film": "O at 1.83, 1.85, 1.90 and 1.93 Å; nearest metal Ga at 2.77 Å", "moved_from_there_Å": 0.36, "initial-state_shift_in_r²SCAN_eV": 0.25, "of_which_the_change_from_the_perfect_film_eV": -0.17, "shift_with_the_hole_eV": {"r²SCAN": 0.09, "LAK": 0.07, "HSE06": 0.05}}], "other_atoms_within_4_Å": {"columns": "the atom (and its neighbours), its distance from the defect in Å, its initial-state shift in r²SCAN, and the change in that from the perfect film, in eV", "rows": ["O 128 (Ga3) 1.55 0.82 0.01", "O 131 (Ga2Zn) 1.66 0.41 0.89", "Ga 35 (4 O) 1.72 0.52 0.21", "Ga 24 (4 O and 1 H, was 4 O) 1.94 1.00 0.73", "Ga 20 (4 O) 1.97 0.51 0.38", "Zn 52 (3 O, was 4 O) 2.14 1.04 0.79", "O 106 (Ga2Zn2) 2.21 1.03 0.70", "Ga 8 (4 O) 2.42 0.02 0.06", "O 137 (Ga2Zn) 2.47 0.04 0.23", "O 157 (Ga2Zn) 2.68 0.22 0.11", "O 120 (GaZn2) 2.73 -0.25 0.18", "O 105 (Ga3) 2.79 0.09 -0.28", "O 101 (Ga3) 2.79 0.83 0.09", "O 95 (Ga2Zn) 2.84 0.31 0.10", "O 90 (Ga2Zn) 2.91 -0.09 0.06", "O 121 (Ga2Zn) 2.91 -0.07 -0.17", "O 129 (Ga2) 2.91 -0.44 -0.45", "O 160 (Ga3) 3.00 0.55 0.13", "O 96 (Ga2Zn) 3.02 0.06 0.33", "Ga 23 (4 O) 3.17 0.03 0.06", "Zn 60 (4 O) 3.17 -0.04 0.28", "Ga 10 (4 O) 3.20 -0.10 0.32", "O 117 (Ga3) 3.22 0.63 0.01", "O 135 (Ga2Zn) 3.24 0.18 0.07", "Ga 22 (4 O) 3.25 0.09 0.19", "Ga 32 (4 O) 3.32 0.09 -0.05", "Ga 41 (4 O) 3.34 0.45 0.68", "Zn 68 (4 O) 3.34 -0.10 0.11", "O 136 (Ga2Zn) 3.36 0.11 0.00", "O 77 (Ga2Zn) 3.36 0.25 0.26", "Zn 66 (4 O) 3.37 0.38 -0.08", "Zn 49 (4 O) 3.38 -0.26 -0.02", "O 103 (Ga3) 3.38 0.31 -0.06", "O 154 (Ga2Zn) 3.43 0.28 0.01", "O 116 (Ga3) 3.48 0.23 0.05", "Ga 26 (4 O) 3.51 -0.11 0.07", "O 86 (Ga3) 3.61 0.10 0.22", "Ga 0 (4 O) 3.66 -0.08 -0.02", "O 73 (Ga2Zn) 3.67 0.14 0.06", "O 161 (Ga2Zn) 3.80 -0.10 0.10", "O 94 (Ga2Zn) 3.82 0.17 0.68", "Ga 42 (4 O) 3.86 0.00 -0.19", "O 78 (GaZn2) 3.89 -0.16 0.35", "Ga 6 (4 O) 3.96 0.04 0.30", "Ga 21 (4 O) 3.97 0.02 0.28", "O 115 (Ga2Zn2) 3.98 -0.10 -0.04"]}, "initial-state_shifts_in_r²SCAN_of_the_cell's_94_O_other_than_a_hydroxyl's": {"mean_change_from_the_perfect_film_of_the_27_within_4_Å_eV": 0.14, "greatest_eV": {"here": 1.03, "at_the_same_sites_in_the_perfect_film": 0.83}, "number_over_+0.8_eV": {"here": 5, "at_the_same_sites_in_the_perfect_film": 2}}, "rough_addition_to_the_shifts_beside_the_defect_if_it_were_alone,_with_no_background_or_free_carriers,_as_a_point_charge_in_the_film's_calculated_static_permittivity_eV": 0.52, "mean_seconds_for_one_hole_on_16_vCPUs,_with_the_last_two_starting_from_r²SCAN's_orbitals": {"the start in PBEsol": 238, "r²SCAN": 327, "LAK": 332, "HSE06": 2343}, "run_times": ["r²SCAN ground state, with core levels and field gradients, in VASP, 2 runs (168 to 169 atoms): 411 to 597 s each on 16 vCPUs (AMD EPYC, Intel Xeon).", "single points with a core hole in r²SCAN, then LAK, then HSE06, in VASP, 2 runs (169 atoms): 3,195 to 3,288 s each on 16 vCPUs (Intel Xeon).", "LAK ground state, with core levels and field gradients, in VASP (169 atoms): 1,086 s on 16 vCPUs (AMD EPYC).", "HSE06 ground state, with core levels and field gradients, in VASP (169 atoms): 2,655 s on 16 vCPUs (AMD EPYC)."]}